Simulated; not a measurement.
{"formula": "InRuO4", "space_group": "P2_1/c", "property": "a calculation that gave no result", "of": {"calculation": "a search for hops in a learned potential", "settings": {"ion": "O", "by": "interstitial"}}, "method": {"name": "a search for hops in a learned potential, for the crystal as relaxed in r²SCAN", "program": "UPET 0.3.1, and the DFT code"}, "notes": ["The remaining notes are on the crystal's structure and ground state.", "r²SCAN can choose the wrong magnetic order, or give one to a crystal that really has none."], "caution": "The crystal's structure or ground state is in some doubt; see the notes after the results.", "structure": {"cell": {"a": 5.678, "b": 4.74, "c": 5.579, "beta": 110.56}, "sites": [["In", "2a", 0, 0, 0], ["Ru", "2d", 0.5, 0, 0.5], ["O", "4e", 0.1721, 0.1656, 0.377], ["O", "4e", 0.3704, 0.7123, 0.679]], "relaxed_in": "r²SCAN", "starting_structure": "a calculated one from the Alexandria database"}, "ground_state": {"method": "r²SCAN", "program": "dft", "energy_above_hull_meV_per_atom": 5, "magnetic_order": "antiferromagnetic"}, "notes_on_the_results": {"notes": ["No barrier is given for interstitial O, since the search in the learned potential failed to reach the saddle of a hop that may decide the barrier. So DFT had no sound path to calculate. The search ran in the learned potential PET-OMat, in a supercell of 96 atoms that repeats every 11.0 Å, with the crystal's lattice held. The interstitial and its saddles were then relaxed again in a cell of 288 atoms (14.3 Å), whose energies are given. The potential has no notion of charge. The interstitial can rest in several forms. Form A is at (0.64, 0.22, 0.21), with 1 Ru at 1.92 Å and 1 O at 1.42 Å. Form B, which is as low, is at (0.66, 0.16, 0.00), with 1 Ru at 1.98 Å and 1 O at 1.43 Å. Form C, which is 0.15 eV higher, is at (0.25, 0.66, 0.11), with 1 Ru at 2.00 Å and 1 O at 1.42 Å. Form D, which is 0.21 eV higher, is at (0.01, 0.09, 0.34), with 2 In at 2.12 to 2.30 Å and 1 O at 1.45 Å. Energies are counted from the interstitial's lowest form. The interstitial's lowest hops are one from form B to form C, in which 2 atoms move together, by 0.97 and 0.92 Å, with its saddle at 0.54 eV; one from form A to form C, of 0.92 Å, at 0.65 eV; one from form B to form C, in which 2 atoms move together, by 2.72 and 0.97 Å, at 0.66 eV; one from form B to form D, in which 2 atoms move together, by 2.59 and 0.94 Å, at 0.72 eV; one from form C to form D, in which 2 atoms move together, by 1.94 and 0.94 Å, at 0.72 eV. Of 40 candidate hops, 13 were followed to a saddle. The search dropped 6 of the 40 beforehand, for lying over about 5 eV halfway or for sliding to another resting place. As the potential relaxes them, without DFT, the hops that it followed to a saddle cross the crystal along c at 0.66 eV, which is at best an upper limit. That figure doesn't count as a value. Halfway along, and roughly relaxed by the potential in the smaller cell, one hop whose saddle wasn't reached lies at 0.49 eV. The search broke down there, so that is no result. Its band had its highest image at 1.00 eV when given up, which is no result either. Every barrier, place, length and energy here, but the perfect crystal's, comes from structures that the learned potential relaxed and DFT didn't. Fixed settings of the search for hops, unless a run says otherwise: BFGS relaxes the defect's forms to 0.015 eV/Å or for 150 steps, whichever comes first. Each hop is first relaxed halfway along, in up to 5 of the roomiest ways past the atoms in between. Only hops that may bear on a barrier, and a few more, get a band, by one of those ways. Another way gets one only if its middle lies below that band's top, so a lower way can be missed. A band starts with 5 to 9 images between its ends, and has springs of 1 eV/Å² and the improved tangent. FIRE moves it to 0.3 eV/Å or for 25 steps, and then, with its top image climbing and looser limits for the others, to 0.04 eV/Å or for 80 steps. A band that passes a resting place is split there. A top image that hasn't settled is then moved on its own, by BFGS. A hop is given up if its ends relax to other places, if over 0.12 eV/Å is left on its top image, or if an atom jumps over 2.2 Å between images. In a larger cell BFGS relaxes each form and saddle to 0.01 eV/Å or for 110 steps, with a saddle kept from moving along its unstable mode, or along its band if none is found. It counts as lost there if its fastest atom's distance to one of its 4 nearest neighbours changes by over 0.3 Å. Any band still running 120 minutes into the search is stopped, and so is any relaxation at 180 minutes. Fixed settings of the denser bands in PET-OMat: up to 12 hops that still have no saddle, and may decide the easiest path or the barrier that was asked for, get such bands from two starts, and keep the lower. Those have 7 to 35 images between their ends, whatever number the run has set, and springs of 5 eV/Å². FIRE moves them whole for up to 250 steps, and only then do their top images climb, by BFGS. They are given up 220 minutes into the search, and in this potential the search's other two limits on time are 180 minutes longer than usual. Within one search, any second potential only recalculates the energies, with no atom moved, and its figures aren't given here.", "The remaining notes are on the crystal's structure and ground state.", "Without a U, the gap in r²SCAN of a compound with moments on an open d shell can be several times too narrow.", "The ground state leaves out spin–orbit coupling, which is strong on Ru, and can change or remove the moments, and with them the order and any gap."]}, "run_times": {"this_calculation": ["The learned potential PET-OMat, relaxations and nudged elastic bands for an interstitial's hops, then single points of the smaller cell in MACE-MPA-0 (97 atoms, at least 13 paths, minima and saddles relaxed again with 289 atoms): 4.6 h on 16 vCPUs (AMD EPYC)."]}}